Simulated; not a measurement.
{"step": "Mo(N(CH3)2)3* → Mo(N(CH3)2)2* + N(CH3)2*", "face": "Mo(111)", "about": "Part of a network of reactions for the thermal atomic layer deposition of Mo on itself. The slab was cut from the crystal at rev-vdW-DF2's lattice (a = 3.149 Å), and is 9.7 Å thick, with its lowest 50% of atoms held. In rev-vdW-DF2 its surface energy is 8% above that of the lowest face that was tried, (110). In rev-vdW-DF2's tests of this slab with Cl, CO and an adatom, a finer k-mesh than the energies' moved an energy of adsorption by up to 0.03 eV (1.5%), a wider cell (where the site was the same) by 0.010 eV (0.6%), and more held layers by 0.06 eV (3.7%), where the percentages are of those energies' mean size.", "method": "Plane-wave PAW DFT in our DFT code. rev-vdW-DF2 made the structures and vibrations, from starts that learned potentials proposed, and r²SCAN+rVV10, optB88-vdW and RPBE are single points on those structures. optB88-vdW is close kin to rev-vdW-DF2, so their agreement shows little, and RPBE has no dispersion, so it binds large fragments too weakly. A star marks what is adsorbed. Each fragment is alone in its cell on a clean face, where a film that grows is crowded and rough. Energies are electronic, with no zero-point energy unless they say so. The slab is Mo108, with its lowest 54 atoms held, in a cell of 1.55 nm² by 27.5 Å, with a dipole correction. Its k-mesh is 2×2 shifted for structures and 2×2 shifted for energies, which are extrapolated from a Gaussian smearing of 0.2 eV. Each energy had a search for lower electronic states. rev-vdW-DF2's also tested for a magnet, and the other methods have spin only where it found one. Wavenumbers are with the slab held still, so by the reduced mass the stretch of a bond to one of its atoms is too low, by up to about half where that atom is much the lighter. Reactants and products are each at their lowest found, and apart, from runs that aren't among those timed here. Atoms count as bonded within 1.22 times the sum of their covalent radii plus 0.1 Å, and hollows of different stacking aren't told apart.", "search": "The learned potential PET-MAD began 18 scans and 40 guesses with the bonds half made, and refined the lowest, which it also tried at 24 other places. Another learned potential climbed from 32 copies of the lowest tops. DFT tried 1 of the lowest paths, and a lower one may exist. Moves between sites and conformers are taken to be faster than the step. One calculator jumped between all these structures, which is the likely cause of any warning on its trajectory's energy.", "known_errors": ["Against 15 barriers of small molecules on Ru, Rh, Ir and NiAl, derived from measurements (three are those of functionals that match molecular beams, one of them RPBE), the mean absolute error was 0.41 eV (46% of the mean size) in rev-vdW-DF2, 0.50 (55%) in r²SCAN+rVV10, 0.35 (39%) in optB88-vdW and 0.16 (18%) in RPBE. On average rev-vdW-DF2 put the 7 from the gas 0.56 eV (77%) too low, the 5 splittings on the surface 0.29 eV (31%) too low and the 3 recombinations 0.28 eV (22%) too high. In rev-vdW-DF2, 29 differences between them of over 0.2 eV (0.87 on average) were 58% off, and 86% had the right sign. So rev-vdW-DF2 missed our pass mark (0.2 eV and 25%, with differences under 50% off and 85% right in sign). RPBE met it. Trends between faces are barely tested. No measured case had a halogen, a precursor or a large ligand, or was on Mo or a silicide.", "In all 26 whole reactions that were checked against tabulated enthalpies (of metal halides, carbonyls and RuO₄), all four methods put the way from the gaseous precursor to the film too far uphill, by a mean 1.6 to 1.9 eV a molecule (47% to 57% of the mean size). Their spread doesn't show this error, and how it's shared among the steps is unknown.", "A random 162 steps were searched again on PET-MAD alone, about three times as hard and from another seed. In rev-vdW-DF2 its top was over 0.1 eV lower (about 14% of a typical barrier) in 24, and that much higher in 11. Only 10 of the lower ones were converged saddles that lead to the products, and those were at most 0.5 eV lower.", "As a test of the program alone, VASP made r²SCAN+rVV10 single points on the same structures for 1099 steps of smaller fragments without spin. Its barriers differed from our DFT code's by a mean 0.004 eV (0.6% of their mean size), and by at most 0.03."], "outcome": "The top is a saddle that was converged on DFT's forces, with a negative curvature along its mode. DFT relaxations from its two sides gave the structures before and after it. Those could stop at 0.05 eV/Å, so either may be a shelf and no true minimum.", "top_above_the_reactants_eV": {"rev-vdW-DF2": 0.08, "r²SCAN+rVV10": 0.09, "optB88-vdW": 0.07, "RPBE": -0.01, "range": "0.10 eV, of values near zero (0.02 eV without RPBE)"}, "reaction_energy_eV": {"rev-vdW-DF2": -0.51, "r²SCAN+rVV10": -0.63, "optB88-vdW": -0.45, "RPBE": -0.52, "range": "0.18 eV, 34% of their mean size (0.18 eV without RPBE)", "signs": "agree"}, "rates": {"about": "By transition-state theory, at kT/h over the highest in free energy of the top and the two sides, with no tunnelling, diffusion or count of equivalent paths. Where two fragments meet, a constant is per site, and is to be multiplied by both coverages. The adsorbate's atoms vibrate harmonically on a rigid slab, with imaginary modes and those under 50 cm⁻¹ raised to that, which understates the entropy of what is loosely bound.", "°C": [200, 300, 400], "forward": {"rev-vdW-DF2_zero_point_change_to_the_top_eV": -0.03, "rev-vdW-DF2_prefactor_over_the_top_at_300_°C_per_s": "5.4e+12", "log10_rate_constant_per_s": {"rev-vdW-DF2": [12.1, 12.3, 12.3], "r²SCAN+rVV10": [12.0, 12.1, 12.3], "optB88-vdW": [12.2, 12.4, 12.4], "RPBE": [13.0, 13.0, 13.0], "range": [1.0, 0.9, 0.7], "range_without_RPBE": [0.2, 0.3, 0.1]}}, "backward": {"rev-vdW-DF2_zero_point_change_to_the_top_eV": 0.05, "rev-vdW-DF2_prefactor_over_the_top_at_300_°C_per_s": "1.2e+12", "log10_rate_constant_per_s": {"rev-vdW-DF2": [5.2, 6.4, 7.3], "r²SCAN+rVV10": [3.9, 5.3, 6.3], "optB88-vdW": [6.0, 7.1, 7.8], "RPBE": [6.0, 7.1, 7.8], "range": [2.1, 1.8, 1.5], "range_without_RPBE": [2.1, 1.8, 1.5]}}}, "in_rev-vdW-DF2": {"apart": {"Mo(N(CH3)2)3*": "Mo to 7 Mo; N to 1 Mo (×3)", "Mo(N(CH3)2)2*": "Mo to 7 Mo; N to 1 Mo (×2)", "N(CH3)2*": "N to 2 Mo"}, "along_the_path": {"before": {"eV_against_the_top_on_the_structures_mesh": -0.08, "parting_Mo1–N6_Å": 2.29, "bonded": "Mo to 7 Mo; N to 1 Mo (×3)"}, "top": {"eV_against_the_top_on_the_structures_mesh": 0.0, "parting_Mo1–N6_Å": 2.74, "bonded": "Mo to 7 Mo; N to 1 Mo (×3)"}, "after": {"eV_against_the_top_on_the_structures_mesh": -0.71, "parting_Mo1–N6_Å": 4.37, "bonded": "Mo to 7 Mo; N to 2 Mo; N to 1 Mo (×2)"}}, "at_the_top": {"bonds_to_the_slab_Å": {"Mo1–Mo(s)": [2.61, 2.64, 2.69, 2.69, 3.09, 3.1, 3.1], "N6–Mo(s)": [2.05], "N15–Mo(s)": [2.13], "N24–Mo(s)": [2.13]}, "own_bonds_Å": {"C2–N6": 1.47, "N6–C7": 1.47, "Mo1–N15": 2.24, "C11–N15": 1.48, "N15–C16": 1.47, "Mo1–N24": 2.24, "C20–N24": 1.47, "N24–C25": 1.48}, "bader_charge_e": -0.82, "bader_charges_e": {"Mo1": 0.69, "C2": 0.32, "N6": -1.09, "C7": 0.32, "C11": 0.3, "N15": -1.1, "C16": 0.31, "C20": 0.31, "N24": -1.1, "C25": 0.3}, "work_function_eV": {"clean": 4.27, "with_it": 3.71}, "d_band_centre_of_the_bonded_atoms_when_clean_eV": -0.17, "largest_move_of_a_slab_atom_Å": 0.23, "wavenumbers_cm-1": "96i 41 65 80 83 102 132 150 155 160 176 197 199 203 209 225 231 249 251 265 268 292 318 325 378 403 430 492 499 511 895 897 905 1002 1005 1013 1056 1061 1062 1096 1098 1100 1104 1112 1117 1187 1190 1199 1369 1373 1373 1392 1393 1398 1398 1409 1410 1416 1424 1424 1437 1439 1440 1441 1447 1452 2864 2866 2872 2875 2876 2881 2906 2912 2921 2923 2926 2929 3003 3009 3010 3018 3028 3030", "structure_Å": "Mo1 0.00 0.00 1.07; C2 -1.18 -2.92 2.99; H3 -1.25 -2.43 3.98; H4 -2.09 -2.72 2.42; H5 -1.12 -4.01 3.16; N6 0.01 -2.46 2.27; C7 1.20 -2.92 2.99; H8 1.13 -4.02 3.15; H9 1.28 -2.44 3.98; H10 2.11 -2.73 2.41; C11 -1.60 2.19 2.95; H12 -1.13 2.03 3.94; H13 -1.02 2.93 2.39; H14 -2.61 2.62 3.12; N15 -1.70 0.92 2.21; C16 -2.62 0.05 2.96; H17 -3.58 0.57 3.15; H18 -2.84 -0.86 2.39; H19 -2.18 -0.23 3.94; C20 2.61 0.05 2.96; H21 3.58 0.56 3.15; H22 2.18 -0.22 3.94; H23 2.83 -0.86 2.39; N24 1.70 0.92 2.21; C25 1.61 2.19 2.95; H26 2.62 2.61 3.12; H27 1.03 2.93 2.38; H28 1.14 2.04 3.94; Mo(s) 0.00 0.00 -1.54; Mo(s) 0.00 2.54 -0.68; Mo(s) 2.21 -1.30 -0.69; Mo(s) -2.21 -1.29 -0.69; Mo(s) -2.20 1.25 0.16; Mo(s) 0.00 -2.50 0.22; Mo(s) 2.20 1.25 0.16"}}, "notes": ["Whatever has over nine atoms other than H is in a wider cell than the rest. Each energy is taken against its own cell's clean slab."], "run_times": ["a search for a fragment's poses with the learned potential PET-MAD (136 atoms): 1,636 s on 16 vCPUs (Intel Xeon).", "a search for a step's saddles with the learned potential PET-MAD (136 atoms): 1,218 s on 16 vCPUs (AMD EPYC).", "rev-vdW-DF2 search for a saddle and its ends in our DFT code, with the learned potential PET-MAD choosing the steps (136 atoms): 3,243 s on 16 vCPUs (Intel Xeon).", "rev-vdW-DF2 relaxation of a slab in our DFT code (108 atoms): 110 s on 16 vCPUs (AMD EPYC).", "rev-vdW-DF2 single point on a slab in our DFT code, with a search for lower electronic states, 3 runs (108 to 136 atoms): 54 to 862 s each on 16 vCPUs (AMD EPYC).", "r²SCAN+rVV10 single point on a slab in our DFT code, with a search for lower electronic states, 2 runs (108 to 136 atoms): 330 to 682 s each on 16 vCPUs (Intel Xeon).", "optB88-vdW single point on a slab in our DFT code, with a search for lower electronic states, 2 runs (108 to 136 atoms): 64 to 116 s each on 16 vCPUs (AMD EPYC, Intel Xeon).", "RPBE single point on a slab in our DFT code, with a search for lower electronic states, 2 runs (108 to 136 atoms): 51 to 70 s each on 16 vCPUs (AMD EPYC).", "searches for saddles and their ends with a learned potential, and not DFT (136 atoms): 35 s on one shared H100.", "rev-vdW-DF2 force constants of an adsorbate by finite differences in our DFT code, 5 runs (136 atoms): 1,243 to 5,984 s each on 16 vCPUs (AMD EPYC, Intel Xeon)."]}